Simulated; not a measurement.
{"formula": "SnP2Se3S3", "space_group": "R3", "property": "surface energy and band edges", "of": {"face": "(0 0 0 1)", "terminations": ["3 S, with P at 0.56 Å beneath it as cut", "3 Se, with P at 0.59 Å beneath it as cut"]}, "method": {"name": "r²SCAN+rVV10 on a slab", "program": "dft"}, "notes": ["The cut breaks no bond between nearest neighbours.", "The slab's two sides differ, so its energy and stress are their means, and any pair of numbers is in the order of the terminations.", "The slab is bare and stoichiometric. A learned potential (PET-OMat) chose its cut.", "The values leave out spin–orbit coupling."], "caution": "Some of these results are doubtful; see the notes after them.", "structure": {"cell": {"a": 6.201, "c": 19.851}, "sites": [["Sn", "3a", 0, 0, 0], ["P", "3a", 0, 0, 0.2784], ["P", "3a", 0, 0, 0.3908], ["Se", "9b", 0.002, 0.3275, 0.7542], ["S", "9b", 0.0284, 0.6873, 0.917]], "relaxed_in": "r²SCAN+rVV10", "starting_structure": "a calculated one, made by putting other elements into a structure from the Materials Project or the Crystallography Open Database and relaxing it with the learned potential PET-OMat", "slab": {"atoms": 27, "thickness_A": 19.9, "surface_cell": {"a": 6.2, "b": 6.2, "gamma": 120.0}}}, "values": {"mean_surface_energy_J_per_m2": null, "ionisation_energy_eV": null, "electron_affinity_eV": null}, "ground_state": {"method": "r²SCAN+rVV10", "program": "dft", "energy_above_hull_meV_per_atom": 8, "magnetic_order": "none"}, "notes_on_the_results": {"notes": ["As cut, the slab has an electric field inside, from a polar cut or from charge that passes between its sides, and it wasn't relaxed. Another termination of this face needn't have one. Such a field tilts a slab's levels, and makes its energy depend on its thickness. So its figures are unreliable, and none is given as a value.", "The remaining notes are on the crystal's structure and ground state.", "At its size, the gap in r²SCAN+rVV10 is typically 20 to 40% too narrow, by our tests, and can be under half the real one."], "on_the_method": {"known_error": "None applies, since it gives no value."}}, "run_times": {"this_property": ["The learned potential PET-OMat, first guess at the structure, which DFT may not use (9 atoms): 10 s on 4 vCPUs (Intel Xeon).", "The learned potential PET-OMat, screening and relaxations of candidate slabs (at most 128 atoms, 13 faces): 2.8 min on 16 vCPUs (Intel Xeon).", "r²SCAN+rVV10 single point (27 atoms, 16 k-points, cell with vacuum): 5 s on 16 vCPUs (AMD EPYC).", "r²SCAN+rVV10 single point (9 atoms, 4×4×4 k-mesh): 13 s on 4 vCPUs (AMD EPYC).", "r²SCAN+rVV10 single point with band energies, 2 runs (9 atoms, bands at 1 k-point): 11 s (50 k-points) and 13 s (81 k-points) on 4 vCPUs (AMD EPYC).", "HSE06 single point with band energies (9 atoms, 81 k-points, bands at 4 k-points): 38 s on 16 vCPUs (AMD EPYC).", "Together these used 60 vCPU-minutes."]}}